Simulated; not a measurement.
{"series": "XPS lines: the dangling bonds of one stack, in a stack of amorphous HfO₂ on monolayer WSe₂", "what_changes": "its site. The atom with the hole differs too, as each member says", "about": "These values are gathered from the members' own records, and the series may have further members that aren't given here. A pair of members is compared in the methods that have both. The methods disagree on it if two put it in opposite orders, each by more than any stated margin, and it's otherwise too close to tell if one is within that margin. Signs are counted likewise. A percentage is null where the mean size is within the margin. Agreement between methods doesn't show that they're right.", "quantities": [{"quantity": "the change that the defect makes in an atom's Hf 4f binding energy, in eV, with the defect in charge −1", "methods_and_checks": ["XPS binding energies by ΔSCF in VASP 6.6.1, with plane waves to 420 eV and PAW potentials, in the screened hybrid HSE06, the meta-GGA r²SCAN and the GGA PBEsol, each self-consistent. A binding energy is the total energy with one core electron taken from one atom, less the ground state's, with the atoms held. The valence electrons relax about the hole. The hole is spherical and has no spin, and the other core electrons are frozen, so there are no multiplets, spin–orbit splittings, satellites or widths. The structures were relaxed beforehand in our DFT code's HSE06 with D3(BJ). The runs have the one k-point (¼, ¼, ¼). The electron leaves the cell, and the hole's periodic images are removed by this study's own solution of Komsa and Pasquarello's model, with the layers' calculated optical permittivities. That leaves a lone hole at its nearest interface, with the thick layer on each side going on for ever, and with any layer of under 8.5 Å between them as it is. No layer has free carriers. That model has 0.9 Å of vacuum on each side of the monolayer, which best fitted the calculated potential about holes in such stacks. The defect has the lowest form that a search found near its site, from starts that were built by rule or proposed by learned potentials. It's named as it was built, and its bonds show what it became. Only a few of the added and near atoms have a hole. Most near ones were picked for a bond to an added atom or for the largest change of their potential in our DFT code, so they aren't typical. Each charge has the spin that a search for lower electronic states found in our DFT code, and keeps it with the hole. Of the charges that stayed at the defect, those given are up to three that HSE06 has lowest as the Fermi level crosses the gap of monolayer WSe₂, with the one at its top, and the neutral one of a bare O vacancy. None under −4 was tried, and those over +4 only for some impurities and added protons. The defect's own images are removed by that model too, with static permittivities, and its cell is lined up with the clean stack at the far atoms. Each binding energy is calculated as a difference from the same line in a gas. A shift uses no measured value. The valence edge of monolayer WSe₂ is the lone sheet's, at the layer's middle in the clean stack, in each functional's own bands, and a crystal's includes spin–orbit coupling. Its distance from this cell's last filled level is our DFT code's, with r²SCAN's for PBEsol. A measurement from the Fermi level is higher by that level's height over the edge. Against measurements, this study's HSE06 values (r²SCAN's at metals) were off on average by 0.32 eV (28.4%) in 55 shifts of atoms at interfaces or defects (with the right sign in 50 of the 51 of 0.3 eV or more), 0.33 eV (12.1%) in 16 shifts between layers (with the right sign in 16 of the 16 of 0.3 eV or more) and 0.42 eV (42% of a typical shift of 1 eV) in 38 lines counted from another element's or from a metal's Fermi level. Our marks are 25% with nine right signs in ten for each of the first two groups, and 0.5 eV for the third. By those, the first misses. Without GeO₂'s values, whose miss led us to change Ge's PAW file, the first group was 0.29 eV (26.6%) off, and the first misses. 49 more measured values have no calculated one. A measured peak's assignment to a bonding is itself often inferred, and some were measured on another shell, as Ga's and Ge's 3d. As a test of the frozen core, HSE06's shifts between gas molecules were set against all-electron ΔSCF in PySCF: Hf 4f was, on average over 3 shifts, 0.29 eV (21%) too large. Each value is one atom's, in one small model, and atoms of one bonding differ by a few tenths of an eV in a glass. The core is frozen but for the hole."], "members": [{"member": "a dangling bond on O, backed by one Hf (built at H205), 1.0 Å into the amorphous HfO₂ from interface 1: Hf51, 1.8 Å from the defect's centre, with bonds to seven O", "HSE06": -1.34, "r²SCAN": -1.28, "PBEsol": -1.18}, {"member": "a dangling bond on O, backed by two Hf (built at H203), 1.6 Å into the amorphous HfO₂ from interface 1: Hf64, 2.0 Å from the defect's centre, with bonds to seven O", "HSE06": -0.62, "r²SCAN": -0.6, "PBEsol": -0.55}, {"member": "a dangling bond on O, backed by two Hf (built at H204), 1.5 Å into the amorphous HfO₂ from interface 1: Hf64, 1.9 Å from the defect's centre, with bonds to eight O", "HSE06": -0.59, "r²SCAN": -0.57, "PBEsol": -0.53}], "agreement": {"margin": 0.1, "all methods": {"on_each_member's_sign": {"agree": 3, "disagree": 0}, "on_each_pair's_order": {"agree": 2, "disagree": 0, "too_close_to_tell": 1}}, "r²SCAN against HSE06": {"on_each_member's_sign": {"agree": 3, "disagree": 0}, "on_each_pair's_order": {"agree": 2, "disagree": 0, "too_close_to_tell": 1}, "mean_difference": 0.0333, "mean_absolute_difference_as_percent_of_the_mean_size": 3.9, "mean_absolute_difference_in_changes_between_members_as_percent_of_their_mean_size": 5.3}, "PBEsol against HSE06": {"on_each_member's_sign": {"agree": 3, "disagree": 0}, "on_each_pair's_order": {"agree": 2, "disagree": 0, "too_close_to_tell": 1}, "mean_difference": 0.0967, "mean_absolute_difference_as_percent_of_the_mean_size": 11.4, "mean_absolute_difference_in_changes_between_members_as_percent_of_their_mean_size": 13.3}}}, {"quantity": "the change that the defect makes in an atom's O 1s binding energy, in eV, with the defect in charge −1", "methods_and_checks": ["XPS binding energies by ΔSCF in VASP 6.6.1, with plane waves to 420 eV and PAW potentials, in the screened hybrid HSE06, the meta-GGA r²SCAN and the GGA PBEsol, each self-consistent. A binding energy is the total energy with one core electron taken from one atom, less the ground state's, with the atoms held. The valence electrons relax about the hole. The hole is spherical and has no spin, and the other core electrons are frozen, so there are no multiplets, spin–orbit splittings, satellites or widths. The structures were relaxed beforehand in our DFT code's HSE06 with D3(BJ). The runs have the one k-point (¼, ¼, ¼). The electron leaves the cell, and the hole's periodic images are removed by this study's own solution of Komsa and Pasquarello's model, with the layers' calculated optical permittivities. That leaves a lone hole at its nearest interface, with the thick layer on each side going on for ever, and with any layer of under 8.5 Å between them as it is. No layer has free carriers. That model has 0.9 Å of vacuum on each side of the monolayer, which best fitted the calculated potential about holes in such stacks. The defect has the lowest form that a search found near its site, from starts that were built by rule or proposed by learned potentials. It's named as it was built, and its bonds show what it became. Only a few of the added and near atoms have a hole. Most near ones were picked for a bond to an added atom or for the largest change of their potential in our DFT code, so they aren't typical. Each charge has the spin that a search for lower electronic states found in our DFT code, and keeps it with the hole. Of the charges that stayed at the defect, those given are up to three that HSE06 has lowest as the Fermi level crosses the gap of monolayer WSe₂, with the one at its top, and the neutral one of a bare O vacancy. None under −4 was tried, and those over +4 only for some impurities and added protons. The defect's own images are removed by that model too, with static permittivities, and its cell is lined up with the clean stack at the far atoms. Each binding energy is calculated as a difference from the same line in a gas, and put on an absolute scale by the measured O 1s at 539.9 eV in H₂O (as given in Huang, J. Chem. Theory Comput., 20, 7990, 2024). A shift uses no measured value. The valence edge of monolayer WSe₂ is the lone sheet's, at the layer's middle in the clean stack, in each functional's own bands, and a crystal's includes spin–orbit coupling. Its distance from this cell's last filled level is our DFT code's, with r²SCAN's for PBEsol. A measurement from the Fermi level is higher by that level's height over the edge. Against measurements, this study's HSE06 values (r²SCAN's at metals) were off on average by 0.32 eV (28.4%) in 55 shifts of atoms at interfaces or defects (with the right sign in 50 of the 51 of 0.3 eV or more), 0.33 eV (12.1%) in 16 shifts between layers (with the right sign in 16 of the 16 of 0.3 eV or more) and 0.42 eV (42% of a typical shift of 1 eV) in 38 lines counted from another element's or from a metal's Fermi level. Our marks are 25% with nine right signs in ten for each of the first two groups, and 0.5 eV for the third. By those, the first misses. Without GeO₂'s values, whose miss led us to change Ge's PAW file, the first group was 0.29 eV (26.6%) off, and the first misses. 49 more measured values have no calculated one. A measured peak's assignment to a bonding is itself often inferred, and some were measured on another shell, as Ga's and Ge's 3d. Of the shifts in the first two groups, O's 12 were 0.50 eV (32.1%) off. As a test of the frozen core, HSE06's shifts between gas molecules were set against all-electron ΔSCF in PySCF: O 1s was, on average over 15 shifts, 0.02 eV (1%) off. Each value is one atom's, in one small model, and atoms of one bonding differ by a few tenths of an eV in a glass. The core is frozen but for the hole."], "members": [{"member": "a dangling bond on O, backed by one Hf (built at H205), 1.0 Å into the amorphous HfO₂ from interface 1: O195, 0.0 Å from the defect's centre, with bonds to one Hf", "HSE06": -2.67, "r²SCAN": -2.62, "PBEsol": -2.44}, {"member": "a dangling bond on O, backed by two Hf (built at H203), 1.6 Å into the amorphous HfO₂ from interface 1: O159, 0.0 Å from the defect's centre, with bonds to two Hf", "HSE06": -2.84, "r²SCAN": -2.79, "PBEsol": -2.6}, {"member": "a dangling bond on O, backed by two Hf (built at H204), 1.5 Å into the amorphous HfO₂ from interface 1: O188, 0.0 Å from the defect's centre, with bonds to two Hf", "HSE06": -2.63, "r²SCAN": -2.58, "PBEsol": -2.39}], "agreement": {"margin": 0.1, "all methods": {"on_each_member's_sign": {"agree": 3, "disagree": 0}, "on_each_pair's_order": {"agree": 2, "disagree": 0, "too_close_to_tell": 1}}, "r²SCAN against HSE06": {"on_each_member's_sign": {"agree": 3, "disagree": 0}, "on_each_pair's_order": {"agree": 2, "disagree": 0, "too_close_to_tell": 1}, "mean_difference": 0.05, "mean_absolute_difference_as_percent_of_the_mean_size": 1.8, "mean_absolute_difference_in_changes_between_members_as_percent_of_their_mean_size": 0.0}, "PBEsol against HSE06": {"on_each_member's_sign": {"agree": 3, "disagree": 0}, "on_each_pair's_order": {"agree": 2, "disagree": 0, "too_close_to_tell": 1}, "mean_difference": 0.237, "mean_absolute_difference_as_percent_of_the_mean_size": 8.7, "mean_absolute_difference_in_changes_between_members_as_percent_of_their_mean_size": 4.8}}}]}